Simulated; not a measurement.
{"material": "amorphous Nb₁₁Te₈₉ oxide", "nominal_atomic_percent": {"Nb": 3.6, "O": 67.27, "Te": 29.13}, "how_its_cells_were_made": "The learned potential PET-MAD-S 1.6 cooled 6 melts of about 100 atoms (starting temperature 2500 to 2900 K) at 55 to 65 K/ps, with its pressure corrected to DFT's, to 45% of their starting temperature, and then to 300 K in a few ps. VASP, in r²SCAN+rVV10 without spin, then relaxed each glass's atoms and volume at 0 K. Springs kept the hot anions from pairing. So fast a quench leaves more disorder than a real glass has, and the composition may really crystallise or unmix.", "cell": "Number 6 of 6. One cell's values scatter about the glass's.", "atoms_in_the_cell": {"Nb": 4, "O": 68, "Te": 29}, "structure": {"method": "A learned potential's quench, last relaxed in r²SCAN+rVV10 by our DFT code.", "cubic_cell_side_angstrom": 11.636, "positions_angstrom": {"Nb": [[5.56, 11.14, 8.17], [6.32, 1.66, 4.12], [10.77, 2.28, 6.31], [11.24, 7.81, 7.82]], "O": [[10.68, 9.49, 2.23], [3.14, 9.09, 3.8], [0.88, 0.33, 2.3], [11.14, 6.89, 6.12], [6.72, 7.91, 0.11], [2.48, 2.9, 8.58], [10.74, 6.18, 8.82], [6.52, 10.32, 1.03], [0.88, 10.35, 4.22], [7.68, 2.9, 3.31], [3.78, 4.33, 10.57], [9.58, 1.38, 1.75], [7.63, 5.26, 6.69], [2.37, 8.36, 10.43], [1.72, 10.71, 9.24], [1.89, 10.76, 0.24], [2.77, 2.13, 1.43], [9.41, 8.46, 7.93], [9.5, 4.43, 10.69], [7.11, 9.63, 8.75], [1.01, 6.27, 10.98], [5.78, 2.55, 11.2], [8.83, 7.4, 5.05], [1.05, 3.51, 11.1], [8.42, 1.95, 9.67], [4.59, 6.35, 0.43], [8.14, 6.72, 9.8], [10.46, 7.27, 0.59], [10.41, 2.35, 4.27], [10.93, 4.14, 6.38], [7.37, 0.25, 4.06], [10.74, 1.77, 8.17], [8.8, 2.25, 6.34], [0.23, 2.96, 1.87], [7.57, 9.09, 3.25], [5.0, 2.07, 2.62], [6.23, 2.83, 5.71], [2.24, 5.16, 1.51], [3.11, 3.77, 4.57], [3.81, 7.73, 6.2], [9.54, 5.11, 4.29], [4.07, 9.22, 0.74], [5.58, 9.88, 6.64], [3.46, 11.31, 2.59], [9.05, 11.2, 11.34], [2.59, 4.89, 6.85], [3.56, 1.41, 10.65], [4.63, 0.9, 4.76], [7.13, 1.08, 0.97], [2.39, 6.49, 4.4], [11.32, 8.56, 9.79], [1.22, 2.29, 6.15], [4.59, 5.48, 2.9], [9.85, 9.66, 4.97], [5.93, 0.03, 10.09], [2.73, 10.13, 6.43], [6.98, 5.14, 0.43], [6.4, 7.53, 5.35], [7.04, 4.25, 9.69], [11.4, 6.95, 3.3], [11.07, 0.35, 5.81], [1.5, 7.24, 7.95], [0.23, 9.56, 7.25], [9.53, 11.04, 8.77], [6.83, 0.76, 7.4], [4.1, 6.46, 8.6], [4.44, 9.35, 8.78], [4.08, 0.46, 7.98]], "Te": [[9.09, 5.26, 8.99], [7.56, 5.94, 4.98], [8.75, 9.35, 9.5], [1.08, 1.62, 0.77], [9.95, 7.77, 2.35], [3.93, 5.49, 4.68], [5.2, 8.15, 7.47], [2.4, 5.76, 8.7], [11.31, 5.5, 4.84], [0.51, 4.8, 0.67], [10.73, 11.08, 4.14], [9.52, 3.01, 2.77], [2.87, 2.96, 6.62], [1.88, 10.22, 2.36], [10.0, 0.93, 9.8], [2.26, 8.47, 5.3], [3.11, 10.09, 10.55], [5.34, 0.72, 0.12], [0.58, 8.1, 11.37], [4.07, 4.67, 1.13], [3.33, 1.44, 3.37], [7.82, 9.1, 5.08], [5.66, 8.71, 1.57], [7.75, 3.43, 11.24], [7.25, 2.61, 7.3], [8.37, 11.36, 1.46], [6.23, 6.32, 10.74], [4.19, 2.79, 9.57], [1.42, 11.04, 7.41]]}}, "density": {"method": "The volume that VASP's r²SCAN+rVV10 gave after the learned potential's quench.", "known_error": "It was 4% from the measured density (root mean square) in 45 oxide glasses and dense films.", "g_per_cm3": 5.44}, "thermal_conductivity": {"method": "Calculated by the harmonic theory of Allen and Feldman, in r²SCAN+rVV10 without spin, by our plane-wave PAW DFT code. That relaxed the cell's atoms again at its volume, to 0.003 eV/Å, and found its force constants by perturbation theory, at 500 eV and Γ. They were interpolated to 4×4×4 wavevectors, with the long-ranged forces of the Born charges. A mode's diffusivity sums its couplings to the others by the heat flux, and we gave that sum's delta function a Gaussian's standard deviation of 0.93 meV, which is four spacings of the lower half of the modes. The modes have Bose–Einstein statistics, and the structure is frozen at every temperature. Anharmonicity, the long free paths of sound waves, any electrons' heat and a film's interfaces are left out.", "known_error": "It usually reads low, and it failed its check on films. For about 55 bulk oxide glasses at room temperature, it gave a median 0.8 of the measured value, and 0.65 to 1.1 for eight in ten. About a quarter of those were measured as diffusivities, which we multiplied by our own heat capacities. For 19 oxide and nitride films the median was 0.8 too, but that range was 0.5 to 1.6, and it predicted the changes between one laboratory's films no better than assuming none. In–Zn and In–Ga–Zn oxides read 0.45 to 0.75, and no oxide of Hf or Zr could be checked. Other temperatures are nearly unchecked, and the cold values can be much lower still, as Si₃N₄'s was at 100 K.", "at_300_k_w_per_m_k": 0.537, "along_x_y_and_z_at_300_k_w_per_m_k": [0.471, 0.574, 0.568], "by_temperature_w_per_m_k": {"100 K": 0.3, "150 K": 0.391, "200 K": 0.456, "250 K": 0.503, "300 K": 0.537, "400 K": 0.581, "500 K": 0.607, "600 K": 0.622}}, "dielectric_response": {"method": "Perturbation theory in r²SCAN+rVV10 by our DFT code, on a shifted 2×2×2 mesh, with the ions' part from the harmonic modes at Γ. One soft mode can dominate that part in a cell.", "known_error": "These weren't themselves checked against measurements. In 356 oxide cells both constants were a median 2% above those of a method in VASP, whose static constant erred by about 25% against measured oxides. That one was 1.6 to 1.8 times too high for five of nine films with much La or Zr, and only 0.4 to 0.6 of the four highest measured constants, those of Nb₂O₅, SrTa₂O₆, LaLuO₃ and a bismuth borate.", "electronic_dielectric_constant": 4.66, "static_dielectric_constant": 24.3, "mean_born_charges_e": {"Nb": 6.59, "O": -2.3, "Te": 4.48}}, "run_times": ["r²SCAN+rVV10 relaxation, perturbation theory with a field and Allen–Feldman sums in our DFT code (101 atoms): 771 s on 16 vCPUs (AMD EPYC)."]}